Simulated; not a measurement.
{"formula": "AcNiSi3", "space_group": "I4mm", "property": "orbital make-up of the electronic states", "method": {"name": "r²SCAN, with Löwdin's projections of the states", "program": "our DFT code", "known_error": "In our tests on 61 crystals, our DFT code and VASP agreed within 0.05 eV on a centre and 1 point on a share nine times in ten, but another choice of orbitals often changes a share by 10 to 60% of itself, and typically moves a centre by 0.1 eV, or by 0.3 for an early metal's d and 0.7 for a metal's p."}, "notes": ["Our DFT code projects the states on free atoms' orbitals, made orthogonal by Löwdin's method, and our own script averages over energy, so counts and shares are approximate.", "A shell's centre is the mean energy of the middle 80% of its filled states, over all its element's atoms, and its marks are the means around their 10% and 90% points. Its count includes its share of the bonds, so a formally empty shell has one too.", "Energies are from the Fermi level, and states are counted down to −12 eV, or −17 for Ac 6d and Si 3p. A shell may have gaps between its marks, so its centre is a mean and needn't be a level. Weight in a distant band can pull a mark far out, and the centre too.", "Densities of states are of both spins, and are converged to about 5%, except beside narrow peaks and in dips. Those at the Fermi level are averaged over about 0.1 eV, so beside a steep edge they take in its tail.", "The rest of the states lies in shells that aren't named, such as most elements' outer s, or in no orbital, as between the atoms. Most metals' empty p shells aren't projected on, so their neighbours' counts and shares take in part of that weight.", "The d shell of Ac is wide enough to take in part of the neighbours' states, so its weight in the filled states and at the Fermi level can be too high.", "The f shell of Ac is empty in the free atom, so its count is mixed in from other states, and its weight in the filled states and at the Fermi level depends much on the projection.", "The values leave out spin–orbit coupling."], "values": {"filled_shells": {"Ac 6d": {"electrons_per_atom": 2.4, "centre_eV": -4.08, "lower_mark_eV": -9.5, "upper_mark_eV": -1.1}, "Ac 5f": {"electrons_per_atom": 0.6, "centre_eV": -3.54, "lower_mark_eV": -8.2, "upper_mark_eV": -0.6}, "Ni 3d": {"electrons_per_atom": 8.8, "centre_eV": -2.48, "lower_mark_eV": -3.8, "upper_mark_eV": -1.4}, "Si 3p": {"electrons_per_atom": 2.7, "centre_eV": -3.92, "lower_mark_eV": -9.9, "upper_mark_eV": -1.1}}, "states_at_the_fermi_level_per_eV_per_atom": 0.22, "mean_states_per_eV_per_atom_in_ranges_from_the_fermi_level": {"−1.5 to 0 eV": 0.38, "−0.3 to 0 eV": 0.28, "0 to 0.3 eV": 0.17, "0 to 1.5 eV": 0.36}, "shares_at_the_fermi_level_percent": {"Si 3p": 45, "Ni 3d": 18, "Ac 6d": 13, "Ac 5f": 8, "the rest": 16}, "states_at_the_fermi_level_per_eV_per_atom_of_its_element": {"Ac 6d": 0.14, "Ac 5f": 0.086, "Ni 3d": 0.19, "Si 3p": 0.16}}, "structure": {"cell": {"a": 4.318, "c": 9.63}, "sites": [["Ac", "2a", 0, 0, 0], ["Ni", "2a", 0, 0, 0.3484], ["Si", "2a", 0, 0, 0.602], ["Si", "4b", 0, 0.5, 0.2465]], "relaxed_in": "r²SCAN", "starting_structure": "a calculated one from the Alexandria database"}, "ground_state": {"method": "r²SCAN", "program": "our DFT code", "energy_above_hull_meV_per_atom": 0, "magnetic_order": "none"}, "notes_on_the_results": {"notes": ["Within 1.5 eV of the Fermi level the density of states, per eV and atom and averaged over about 0.1 eV, is highest (0.72) at the lower end of that range. Within 1.5 eV of the Fermi level it is lowest (0.17) at +0.20 eV."]}, "run_times": {"this_property": ["Our DFT code, r²SCAN single point with density of states (5 atoms, 9×9×9 k-mesh, 17×17×17 k-mesh for the density of states): 83 s on 4 vCPUs (Intel Xeon)."]}}